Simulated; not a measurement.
{"formula": "Th3AsN3", "space_group": "R-3", "property": "relaxed structure and formation energy", "method": {"name": "r²SCAN", "program": "our DFT code", "known_error": "On compounds other than oxides and halides in our tests, it missed measured formation enthalpies by 0.06 eV per atom and volumes by 1.6% on average. Its competing phases and elements may have used any of our builds. Put on one zero, their energies agreed within 0.13 meV per atom in nine of ten, but about one magnetic run in fifty ended in another state."}, "notes": ["A learned potential took the relaxation's first steps, and DFT finished it. No distortion of lower symmetry was looked for, except any that an order of spins or orbitals brings, so the crystal may be unstable against one.", "The values with spin–orbit coupling rest on a further run, with no atom moved. All the others leave it out. In our tests on ThN and ThTe, the coupling raised the formation energy by 0.01 eV per atom in our DFT code, but by 0.06 and 0.03 in VASP.", "The hull is built from a list of measured and predicted phases of these elements, in the same method. Most of those were relaxed by a learned potential and then loosely by DFT, which in a few left the potential's cell as it was.", "In our tests the cohesive energies of Th to Cm missed by up to 1 eV per atom.", "The formation energy is relative to fcc Th, black As (not its usual form) and N₂ molecules.", "Our list of phases has no other structure of this formula, so none was compared.", "Thorium has no stable isotope, so this crystal is radioactive."], "caution": "Some of these results are doubtful; see the notes after them.", "values": {"formation_energy_eV_per_atom": -1.817, "energy_above_hull_meV_per_atom": 3, "cohesive_energy_eV_per_atom": 6.83, "band_gap_eV": 0.6, "gap_is_direct": false, "least_direct_gap_eV": 0.69, "density_g_per_cm3": 8.86, "volume_Å3_per_atom": 21.77, "magnetic_order": "none", "formation_energy_with_spin_orbit_eV_per_atom": -1.822, "band_gap_with_spin_orbit_eV": 0.63, "least_direct_gap_with_spin_orbit_eV": 0.7, "dimensions_of_bonding": 3, "is_polar": false, "nearest_neighbours_Å": {"Th–N": 2.37, "Th–As": 3.11}, "neighbours": {"Th": "4 N (1 at 2.37, 2 at 2.38 and 1 at 2.44 Å) and 2 As at 3.11 and 3.13 Å [distorted ThN₄As₂ trigonal prism]", "As": "6 Th (3 at 3.11 and 3 at 3.13 Å)", "N": "4 Th (1 at 2.37, 2 at 2.38 and 1 at 2.44 Å)"}, "shortest_distances_of_other_pairs_Å": {"Th–Th": 3.71}, "lowest_mixture_of_other_formulas": [{"formula": "Th3N4", "space_group": "R-3m", "share_of_atoms": 0.5, "formation_energy_eV_per_atom": -1.84, "structure_is_from": "the Materials Project"}, {"formula": "Th3As2N2", "space_group": "C2/m", "share_of_atoms": 0.5, "formation_energy_eV_per_atom": -1.799, "structure_is_from": "Alexandria"}], "energy_above_that_mixture_meV_per_atom": 3}, "structure": {"cell": {"a": 6.991, "c": 21.606}, "sites": [["Th", "18f", 0.0032, 0.3526, 0.4009], ["As", "6c", 0, 0, 0.1666], ["N", "18f", 0.0081, 0.3226, 0.6243]], "relaxed_in": "r²SCAN", "before_relaxation": {"source": "a calculated one from the Alexandria database", "space_group": "R-3", "cell": {"a": 6.998, "c": 21.637}, "sites": [["Th", "18f", 0.0033, 0.3526, 0.4009], ["As", "6c", 0, 0, 0.1666], ["N", "18f", 0.0079, 0.3224, 0.6242]]}}, "notes_on_the_results": {"notes": ["With a gap as narrow as this crystal's, r²SCAN can put the wrong valley lowest, as it does in Ge.", "Through its 2 As and 4 N, Th shares edges with 8 Th, and corners with 6 Th (Th–N/As–Th 104 to 176°).", "The relaxed crystal is itself among the listed phases, one from Alexandria.", "No moments survive from a start with parallel spins.", "The band gap is indirect, from a point near k = (0.25, −0.14, 0.39) to Γ. At their nearest, the two edges' k-points lie 0.25 Å⁻¹ apart. The least direct gap lies at Γ. Here k is in the reciprocal axes of the conventional cell.", "At its size, the gap in r²SCAN is typically 20 to 40% too narrow, by our tests, and can be under half the real one."]}, "run_times": {"relaxation_and_ground_state": ["The learned potential PET-MAD, first guess at the structure, which DFT may not use (14 atoms): 14 s on 4 vCPUs (AMD EPYC).", "Our DFT code, r²SCAN single point, 4 runs (14 atoms): from 13 s (200 k-points) to 19 s (50 k-points) on 4 vCPUs, summing to 60 s.", "Our DFT code, r²SCAN relaxation (14 atoms, 81 k-points, 6 steps): 7 s on 16 vCPUs (AMD EPYC).", "Our DFT code, r²SCAN single point with band energies (14 atoms, 81 k-points, bands at 89 k-points): 13 s on 16 vCPUs (AMD EPYC).", "Our DFT code, r²SCAN single point with band energies (14 atoms, 81 k-points, bands at 22 k-points): 15 s on 4 vCPUs (AMD EPYC).", "Our DFT code, r²SCAN+SOC single point with band energies (14 atoms, 50 k-points, bands at 11 k-points): 85 s on 4 vCPUs (Intel Xeon Platinum 8259CL).", "Together these used 17 vCPU-minutes."]}}